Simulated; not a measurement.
{"formula": "Pd4AuB", "space_group": "C2/c", "property": "optical response and colour of a metal", "method": {"name": "r²SCAN", "program": "dft", "known_error": "In our tests on 21 metals, its reflectance near 633 nm missed the measured one by 4 percentage points in the median, but by 19 to 28 in copper, TiN and AuAl₂, and in an earlier test by 38 in VN."}, "notes": ["The spectrum is that of independent particles, without local fields or spin–orbit coupling. The free electrons' damping isn't calculated, but taken as 0.1 eV. The transitions between bands are smeared by 0.1 eV, and their lifetimes, which would smooth peaks and dips, are left out.", "A reflectance is a flat surface's at normal incidence, and the colour is that of its mirror reflection in daylight. They and ε are means over polarisations. The film is free-standing and has that mean ε, and the sunlight is AM1.5G. The sphere is far smaller than the wavelength, and a value for a range is a mean over photon energy.", "The lowest plasmon is taken as the first energy at which ε₁ rises through zero with an ε₂ under 2, or under 5 if that zero is sharp. The strongest peak of energy loss can lie far higher. Over 8 eV ε₁ often grazes zero, so the plasmon can be many eV wide, and another zero could have counted. Its energy hasn't been tested against measurement."], "values": {"unscreened_plasma_energy_of_free_electrons_eV": 4.94, "least_unscreened_plasma_energy_over_polarisations_eV": 4.32, "polarisation_of_plasmon_and_onset": "in the direction in which the crystal conducts best", "lowest_plasmon_eV": 21.64, "interband_onset_eV": null, "reflectance_percent": {"450 nm": 52, "550 nm": 58, "633 nm": 61, "650 nm": 61}, "permittivity_at_633_nm": {"ε1": -6.8, "ε2": 18}, "interband_ε2": {"0.5 eV": 90, "0.75 eV": 38, "1 eV": 28, "1.25 eV": 25, "1.5 eV": 22, "2 eV": 17, "3 eV": 10, "5 eV": 5.8}, "plasmonic_quality_−ε1/ε2_at_633_nm": 0.38, "colour_CIELAB": {"L*": 81, "a*": 0, "b*": 6, "C*": 6}, "sunlight_absorbed_by_an_opaque_piece_percent": 36, "daylight_through_a_10_nm_film_percent": 28, "width_of_hyperbolic_range_eV": 0.0, "absorption_of_a_small_sphere_in_water_um2_per_um3": {"400 to 700 nm": 20, "700 to 1350 nm": 5.3}, "mean_interband_ε2_from_800_to_2500_nm": 35}, "structure": {"cell": {"a": 12.815, "b": 4.956, "c": 5.652, "beta": 107.41}, "sites": [["Pd", "8f", 0.0968, 0.0904, 0.9472], ["Pd", "8f", 0.1955, 0.403, 0.6394], ["Au", "4e", 0, 0.4024, 0.25], ["B", "4c", 0.25, 0.25, 0]], "relaxed_in": "r²SCAN", "starting_structure": "a calculated one from the Alexandria database"}, "ground_state": {"method": "r²SCAN", "program": "dft", "energy_above_hull_meV_per_atom": 0, "magnetic_order": "none"}, "notes_on_the_results": {"notes": ["The free electrons' plasma energy is 4.94 eV (5.3 along b, 5.1 at 33° from a and 4.3 at 16° from c). The plasmon is given for light polarised in the direction in which the crystal conducts best. That polarisation's ε₁ first rises through zero at 4.58 eV, but with an ε₂ of 5.9 that is too damped to count as a plasmon. The lowest zero that is sharp, or has little loss, is the plasmon at 21.64 eV.", "For light polarised in the direction in which the crystal conducts best, the ε₂ of the transitions between bands is already over 1 at 0.3 eV, the lowest energy that is looked at, so no onset is given. A clear window, in which it stays under 1 just above the plasmon, is looked for only where the plasmon lies under 5 eV.", "At 633 nm, depending on the polarisation, the reflectance runs from 58 to 63%, a contrast of 5 points.", "The absorption of a small sphere of it in water has no strong, clear peak between 0.5 and 5 eV, but rises to 62 μm² per μm³ by 5 eV. The sphere's plasmon needs ε₁ near −3.5 and a small ε₂.", "From 5.51 eV to 6.89 eV, ε₁ is negative for one polarisation and positive for another, and that is the widest of several such stretches. But to count as hyperbolic it has to be larger in size than ε₂ in both, and no such range is 0.05 eV wide. Within that stretch it comes nearest at 5.87 eV, where ε is −0.53 + 5.9i at 8° from a and 0.51 + 5.8i along b."]}, "run_times": {"this_property": ["r²SCAN single point with independent-particle optics (12 atoms, 360 k-points, 189 bands, k·p interpolation between the k-points): 76 s on 16 vCPUs (AMD EPYC)."]}}